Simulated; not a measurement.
{"conductor": "TiSi2 (C54)", "space_group": "Fddd", "grain_boundary": "asymmetric 60° boundary (1 2 0)/(-1 5 0)", "series": ["Asymmetric high-angle grain boundaries in TiSi2 (C54)"], "method_of_the_energies": "Plane-wave PAW DFT in our DFT code, at 0 K, without vibrations or spin–orbit coupling. The periodic cell has 246 atoms, and two boundaries about 16 Å apart, which an inversion makes alike. r²SCAN relaxed its atoms (to 0.015 eV/Å, on a coarser mesh, and without the program's test for saddles) and its third vector. The energies are single points on a mesh of 18 k-points in the whole zone, in a single layer along the normal, with a Gaussian smearing of 0.15 eV extrapolated to none, and with the search for lower electronic states on. Those in PBEsol and RPBE are on r²SCAN's structures, scaled evenly to each method's own bulk volume. The plane waves fade out smoothly around 450 eV in r²SCAN, 450 eV in PBEsol and 450 eV in RPBE. The boundary's energy is the excess over the perfect crystal, strained as each grain is, on the same k-points in the plane, so that much of their error cancels.", "method_of_the_resistance": "Landauer transmission at zero bias between two semi-infinite perfect crystals, from plane-wave PAW DFT in our DFT code, in r²SCAN, PBEsol and LAK (the meta-GGA of Lebeda, Aschebrock and Kümmel), all on one structure. The junction's potential comes from a slab of 355 atoms, with about 15 Å or more of each crystal, k-points that span 38 Å or more, a Gaussian smearing of 0.1 eV and no search for lower electronic states. Each crystal's potential comes from a bulk run of its own. The plane waves fade out smoothly around 360 eV in r²SCAN, 330 eV in PBEsol and 570 eV in LAK. The conductance per area, G, is averaged over the electrons' energies at 300 K, with the atoms at rest, and is summed over 50 inequivalent k-points in r²SCAN, on a fixed mesh of 12×8. With G₁ and G₂ the perfect crystals' ballistic conductances, the specific resistance is 1/G − (1/G₁ + 1/G₂)/2, a formula that takes the arriving electrons' directions to be randomised. 1 fΩ m² is 10⁻¹⁵ Ω m². The junction is one boundary of the periodic cell, cut midway to the next on each side, and not relaxed again. The program's second, refined self-consistent run was left out.", "structure_found_by": "Learned potentials only proposed the structures. 4 independent searches, and one more from their best, made 10,403 trials on the learned PET-MAD-XS, many with annealing, that varied the grains' slide and the boundary's number of atoms, and exchanged unlike atoms, at the crystal's own composition. The learned PET-MAD ranked the best, and another learned potential annealed the lowest again. r²SCAN relaxed 9 candidates, and this is the lowest that ended soundly, as the relaxation's mesh ranked them. No larger repeat was tried, and the search kept the boundary to a layer about 10 Å thick.", "tests": "These tests began from our usual meshes, which have a single layer of k-points along the normal. We tested one randomly drawn high-angle boundary in each of nine conductors, in r²SCAN. Grains about 1.7 times as thick changed the energy by at most 3%. Outside MoSi2, they changed the resistance by 4% in Cu and by under 2% in the rest. In six, 18 Å of each crystal in place of 11, and a finer sum over k-points, each changed the resistance by under 1%. MoSi2's changed by 7% with a longer slab and by 2% with a finer sum. Searches twice as long, from other seeds, changed the energy by at most 1.9% for eight boundaries in elemental metals and eight in compounds, but two of their resistances by 5 and 9%. For one boundary each in CoAl, RhAl, IrAl, NiSi and NiSi2, 22 Å of each crystal in place of 15 changed the resistance by at most 0.4%, though a crystal's potential had strayed by up to 0.5 eV. On 15 ordered grain boundaries in 11 conductors, 25 Å of each crystal in the slab changed the resistance by at most 0.5%. As a second code, SIESTA with TBtrans repeated 21 of our smaller general boundaries and faults in PBEsol, on the same structures and by the same formula. Of those, 9 had guests, and all were drawn at random. Our DFT code's whole resistance differed from SIESTA's by a median 0.9%, and by at most 19%.", "lab_check": "We found no usable measurement of the resistance of a boundary or fault in such a compound. On elemental metals' clean boundaries this method missed its lab check, as in earlier studies, since real polycrystals resisted up to several times as much. These energies haven't been compared with measurements.", "geometry": {"chosen": "At random, from the boundaries with unlike planes on the two sides that fit a small periodic cell, are turned by over 15° and lie over 10° from a symmetric one. It stands for a general boundary, but isn't a draw from a real film's.", "lower grain": {"plane": "(1 2 0)", "along_x": "[0 0 -1]"}, "upper grain": {"plane": "(-1 5 0)", "along_x": "[0 0 -1]"}, "disorientation_deg": 60, "that_smallest_equivalent_rotation's_axis_from_the_boundary's_normal_deg": 90, "largest_strain_of_either_grain_in_the_plane_percent": 0.1, "r²SCAN_lattice_constants_A": [4.779, 8.228, 8.521]}, "energy_J_m2": {"r²SCAN": 0.94, "PBEsol": 0.95, "RPBE": 0.86}, "resistance": {"r²SCAN": {"specific_resistance_fOhm_m2": 1.95, "conductance_per_fOhm_m2": 0.2809, "perfect_crystal's_ballistic_conductance_per_fOhm_m2": {"lower grain": 0.631, "upper grain": 0.61}, "percent_of_channels_reflected": {"lower grain": 55.5, "upper grain": 53.9}, "percent_that_must_reflect_for_want_of_a_channel_at_the_same_wavevector_of_this_cell": {"lower grain": 7.0, "upper grain": 4.0}, "change_in_the_resistance_on_every_other_k_point_percent": -0.2}, "PBEsol": {"specific_resistance_fOhm_m2": 1.96, "conductance_per_fOhm_m2": 0.28, "perfect_crystal's_ballistic_conductance_per_fOhm_m2": {"lower grain": 0.63, "upper grain": 0.61}, "percent_of_channels_reflected": {"lower grain": 55.6, "upper grain": 54.1}, "percent_that_must_reflect_for_want_of_a_channel_at_the_same_wavevector_of_this_cell": {"lower grain": 7.0, "upper grain": 4.0}, "change_in_the_resistance_on_every_other_k_point_percent": 0.1}, "LAK": {"specific_resistance_fOhm_m2": 1.91, "conductance_per_fOhm_m2": 0.2846, "perfect_crystal's_ballistic_conductance_per_fOhm_m2": {"lower grain": 0.635, "upper grain": 0.614}, "percent_of_channels_reflected": {"lower grain": 55.2, "upper grain": 53.6}, "percent_that_must_reflect_for_want_of_a_channel_at_the_same_wavevector_of_this_cell": {"lower grain": 7.0, "upper grain": 4.0}, "change_in_the_resistance_on_every_other_k_point_percent": -0.1}}, "its_range_across_methods_as_percent_of_their_mean": 2.4, "resistivity_that_one_such_boundary_across_a_line_every_10_nm_would_add_uOhm_cm": {"r²SCAN": 19.5, "PBEsol": 19.6, "LAK": 19.1}, "resistance_over_that_of_a_wall_that_scatters_every_electron_at_random": {"r²SCAN": 1.2, "PBEsol": 1.2, "LAK": 1.2}, "copper_by_the_same_methods": {"of": "the mean of six asymmetric high-angle grain boundaries", "specific_resistance_fOhm_m2": {"r²SCAN": 0.185, "PBEsol": 0.184, "LAK": 0.19}, "this_one's_over_that": {"r²SCAN": 11, "PBEsol": 11, "LAK": 10}}, "another_form_of_this_boundary": {"about": "In r²SCAN, the next form, as the relaxation's mesh ranked them.", "energy_J_m2": 0.99, "specific_resistance_fOhm_m2": 2.05}, "the_boundary": {"about": "In r²SCAN, against the perfect crystal with as many atoms. An atom is disturbed if its dozen or so nearest neighbours lie, as a root mean square, over 0.25 Å from their places on either side, where one of the wrong element counts as missing.", "repeat's_area_A2": 107.6, "excess_volume_A3_per_A2": -0.04, "disturbed_atoms_per_nm2": 37.2, "thickness_of_their_layer_A": 6.3, "change_in_pairs_within_2.99_A_per_nm2": {"Si–Si": 2.8, "Si–Ti": -9.3, "Ti–Ti": 0.9}, "shortest_distances_A": {"Si–Si": {"here": 2.39, "in_the_bulk": 2.52}, "Si–Ti": {"here": 2.45, "in_the_bulk": 2.55}, "Ti–Ti": {"here": 2.8, "in_the_bulk": 3.19}}, "roomiest_hole's_distance_to_its_atoms_A": {"here": 1.96, "in_the_bulk": 1.74}}, "structure": {"repeat_in_the_plane_A": [[8.5215, 0.0, 0.0], [0.0, 12.6236, 0.0]], "lower_crystal": {"fills_the_heights_below_A": 0.0, "vectors_A": [[4.2608, -6.3118, 0.0], [4.2608, 6.3118, 0.0], [0.0, 4.4993, 1.5587]], "atoms_A": [["Ti", 3.196, 9.217, 4.287], ["Ti", 5.326, 8.78, 1.948], ["Si", 7.456, 7.47, -1.403], ["Si", 7.456, 9.216, 0.624], ["Si", 5.326, 6.966, -0.156], ["Si", 5.326, 10.593, 4.052]]}, "atoms_between_A": [["Si", 3.194, 5.658, 0.153], ["Si", 7.46, 11.972, 0.166], ["Ti", 1.068, 10.584, 0.367], ["Ti", 5.329, 4.288, 0.402], ["Si", 3.199, 2.911, 0.613], ["Si", 7.454, 9.219, 0.63], ["Si", 1.062, 7.897, 0.915], ["Si", 5.317, 1.599, 0.935], ["Ti", 3.192, 0.224, 1.168], ["Ti", 7.45, 6.53, 1.194], ["Si", 1.063, 5.148, 1.378], ["Si", 5.334, 11.474, 1.403], ["Si", 3.209, 10.163, 1.696], ["Si", 7.456, 3.846, 1.724], ["Ti", 1.058, 2.455, 1.911], ["Ti", 5.336, 8.783, 1.978], ["Si", 3.19, 7.413, 2.169], ["Si", 7.442, 1.094, 2.183], ["Si", 1.048, 12.396, 2.453], ["Si", 5.32, 6.11, 2.525], ["Ti", 3.192, 4.729, 2.73], ["Ti", 7.447, 11.024, 2.764], ["Si", 1.084, 9.657, 2.9], ["Si", 5.325, 3.358, 2.97], ["Si", 3.18, 2.038, 3.245], ["Si", 7.489, 8.349, 3.29], ["Ti", 1.069, 6.938, 3.482], ["Ti", 5.304, 0.655, 3.496], ["Si", 3.164, 11.914, 3.721], ["Si", 7.437, 5.584, 3.756], ["Si", 1.04, 4.235, 3.969], ["Si", 5.299, 10.621, 4.069], ["Ti", 7.428, 2.901, 4.333], ["Ti", 3.183, 9.239, 4.337], ["Si", 1.04, 1.493, 4.448], ["Si", 5.35, 7.89, 4.502], ["Si", 7.43, 0.238, 4.844], ["Si", 3.197, 6.605, 4.891], ["Ti", 1.027, 11.458, 4.987], ["Ti", 5.328, 5.172, 5.184], ["Si", 3.169, 3.791, 5.263], ["Si", 0.981, 8.76, 5.331], ["Si", 7.428, 10.162, 5.371], ["Si", 5.262, 2.457, 5.603], ["Ti", 3.119, 1.124, 5.896], ["Ti", 7.479, 7.38, 5.902], ["Si", 1.098, 5.884, 5.938], ["Si", 5.226, 12.355, 6.018], ["Si", 7.544, 4.713, 6.348], ["Ti", 1.051, 3.272, 6.495], ["Si", 3.037, 11.07, 6.499], ["Ti", 5.354, 9.719, 6.669], ["Si", 7.395, 1.923, 6.806], ["Si", 5.097, 7.168, 6.909], ["Si", 3.028, 8.386, 6.937], ["Si", 0.961, 0.497, 6.955], ["Ti", 7.319, 11.983, 7.438], ["Si", 5.098, 3.939, 7.502], ["Ti", 3.159, 5.619, 7.524], ["Ti", 0.344, 9.656, 7.635], ["Si", 0.445, 6.981, 8.037], ["Si", 2.876, 2.948, 8.159], ["Ti", 5.25, 1.47, 8.182], ["Si", 6.796, 8.292, 8.242], ["Si", 4.971, 11.559, 8.459], ["Si", 2.947, 0.39, 8.489], ["Ti", 6.528, 5.763, 8.511], ["Si", 0.268, 4.409, 8.666], ["Si", 2.377, 10.647, 8.961], ["Si", 4.407, 9.212, 9.075], ["Ti", 0.129, 1.65, 9.152], ["Si", 6.732, 3.317, 9.19], ["Ti", 2.288, 8.021, 9.388], ["Si", 0.212, 11.531, 9.585], ["Si", 4.418, 6.588, 9.676], ["Si", 6.641, 0.132, 9.826], ["Si", 2.288, 5.343, 9.954], ["Ti", 6.545, 10.177, 10.013], ["Ti", 4.366, 3.903, 10.052], ["Si", 0.164, 8.854, 10.406], ["Si", 2.203, 2.496, 10.507], ["Si", 6.554, 7.529, 10.561], ["Si", 4.264, 1.237, 10.631], ["Ti", 0.14, 6.167, 10.806], ["Ti", 2.196, 12.453, 10.909], ["Si", 6.504, 4.841, 11.187], ["Si", 4.376, 11.052, 11.247], ["Si", 0.109, 3.492, 11.293], ["Si", 2.268, 9.765, 11.412], ["Ti", 6.484, 2.081, 11.522], ["Ti", 4.404, 8.395, 11.626], ["Si", 0.103, 0.743, 11.935], ["Si", 2.241, 7.058, 11.985], ["Si", 4.355, 5.721, 12.129], ["Si", 6.51, 12.008, 12.133], ["Ti", 0.125, 10.679, 12.394], ["Ti", 2.238, 4.352, 12.425], ["Si", 4.377, 2.985, 12.705], ["Si", 6.516, 9.308, 12.721], ["Si", 0.121, 7.979, 12.923], ["Si", 2.245, 1.65, 12.955], ["Ti", 4.376, 0.281, 13.166], ["Ti", 6.507, 6.601, 13.2], ["Si", 0.127, 5.252, 13.499], ["Si", 2.244, 11.546, 13.515], ["Si", 6.509, 3.917, 13.656], ["Si", 4.379, 10.22, 13.707], ["Ti", 0.111, 2.553, 13.967], ["Ti", 2.25, 8.858, 14.008], ["Si", 6.5, 1.189, 14.244], ["Si", 4.382, 7.494, 14.283], ["Si", 0.112, 12.482, 14.457], ["Si", 2.252, 6.166, 14.482], ["Ti", 4.384, 4.798, 14.742], ["Ti", 6.511, 11.108, 14.771], ["Si", 2.244, 3.447, 15.05], ["Si", 0.119, 9.754, 15.052], ["Si", 4.374, 2.109, 15.219], ["Si", 6.516, 8.419, 15.247], ["Ti", 2.242, 0.75, 15.537], ["Ti", 0.125, 7.062, 15.546], ["Si", 4.375, 12.014, 15.818], ["Si", 6.51, 5.699, 15.829]], "upper_crystal": {"fills_the_heights_above_A": 15.919, "vectors_A": [[-8.5215, 0.0, 0.0], [0.0, -12.6236, 0.0], [4.2608, 2.2572, 0.7781]], "atoms_A": [["Ti", 4.378, 4.806, 14.752], ["Ti", 6.507, 6.604, 13.196], ["Si", 8.638, 8.836, 10.375], ["Si", 8.638, 7.966, 12.904], ["Si", 6.508, 7.507, 10.57], ["Si", 6.508, 5.701, 15.822]]}}, "run_times": ["r²SCAN relaxation of the bulk, in our DFT code (6 atoms): 46 s on 16 vCPUs (AMD EPYC).", "r²SCAN relaxation of the two strained crystals, in our DFT code (6 atoms): 30 s on one H200.", "search for the boundary's low forms, on the learned potentials PET-MAD-XS and PET-MAD, 5 runs: 5,649 to 5,730 s each on 32 vCPUs (AMD EPYC, Intel Xeon).", "anneals by molecular dynamics, and relaxations with a learned potential, and not DFT, 2 runs (246 to 252 atoms): 804 to 805 s each on one shared H100.", "r²SCAN relaxation of a form of the boundary, in our DFT code, 9 runs (246 to 252 atoms): 11 to 21 s each on one H200.", "r²SCAN single points of the grains' perfect crystals, in our DFT code, 2 runs (6 atoms): 7 to 17 s each on one H200.", "r²SCAN single point of the bicrystal, in our DFT code, 2 runs (246 to 252 atoms): 38 to 50 s each on one H200.", "PBEsol relaxation of the bulk, in our DFT code (6 atoms): 30 s on 16 vCPUs (AMD EPYC).", "PBEsol single point of the bicrystal, in our DFT code (246 atoms): 29 s on one H200.", "PBEsol single points of the grains' perfect crystals, in our DFT code (6 atoms): 16 s on one H200.", "RPBE relaxation of the bulk, in our DFT code (6 atoms): 29 s on 16 vCPUs (AMD EPYC).", "RPBE single point of the bicrystal, in our DFT code (246 atoms): 27 s on one H200.", "RPBE single points of the grains' perfect crystals, in our DFT code (6 atoms): 20 s on one H200.", "r²SCAN transmission in our DFT code, 2 runs (355 to 359 atoms): 107 to 122 s each on one H200.", "PBEsol transmission in our DFT code (355 atoms): 102 s on one H200.", "LAK transmission in our DFT code (355 atoms): 181 s on one H200."]}